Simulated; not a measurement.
{"property": "capture of carriers at a defect's level", "host": "diamond", "formula": "C", "space_group": "Fd-3m", "defect": "Rh on a site of C", "symbol": "Rh_C", "level": "(+1/0)", "series": ["Capture at the levels of Rh_C in diamond", "Capture at the (+1/0) level of Rh_C in diamond, alone and with a neighbouring defect", "Capture at the (+1/0) level of defects on a site of C in diamond", "Capture at the (+1/0) level of Rh on a group-IV site, in several hosts"], "method": "Every value is calculated by DFT, and not measured, in our plane-wave PAW DFT code. Each is under its method's name: the screened hybrid HSE06; DD-r²SCAN, which is r²SCAN with a share of 1/ε∞ = 0.173 of unscreened exact exchange; the middle-range hybrid HISS; or plain r²SCAN, whose gap is too narrow. The cell has 216 sites, on r²SCAN's lattice, with a shifted 2×2×2 k-mesh and smooth cutoffs centred on 390 eV (HSE06 and HISS) and 450 eV (DD-r²SCAN and r²SCAN). Each charge's start came from a search of many sites, shapes and spins in r²SCAN and HSE06. HSE06 relaxed those starts. To find two states that a downhill path joins, one charge's structure is then given the other charge and relaxed. Each method relaxed both states at those spins, and followed each along the line through the minima, with closed shells kept unpolarised. Lower electronic states were searched for at both minima's structures, and not at the other points. The points take a looser SCF tolerance than the default, which moved a test's energy by under 0.2 meV. Where the carrier leaves its orbital on the defect, the difference of the two curves is extended as a straight line. Levels have Kumagai and Oba's correction (Phys. Rev. B 89, 195205), and count from that method's own band edges. Cross-sections follow Alkauskas, Yan and Van de Walle (Phys. Rev. B 90, 075202), on each method's anharmonic curves. All take HSE06's electron–phonon coupling with the bands within 26 meV of the edge, uncorrected for the cell's charge, and a point charge's Sommerfeld factor at HSE06's harmonic mean mass. That analysis is by our own code. There is no spin–orbit coupling, dispersion term, vibrational entropy or narrowing of the gap by vibrations.", "lab_check": {"result": "This kind missed most of the marks that were set before it was compared with measurements. Only its levels passed. The figures are HSE06's, mostly for Si, Ge and GaN, and no gate oxide or silicon nitride was checked.", "levels": "Passed in HSE06 and DD-r²SCAN, and missed in the other two. 55 of 57 were found, and missed by 0.13 eV on average (10% of the gap), and by up to 0.67. DD-r²SCAN's missed by 0.13, HISS's by 0.18 and r²SCAN's by 0.28. Differences within a host missed by 0.14 eV, which is 90% of their mean size, though those over 0.2 eV had the right sign in 93% of pairs. The only three in oxides (Ga₂O₃ and ZnO) were all about 0.4 eV too shallow (34 to 71% of their depth). HSE06's gaps of GaN and AlN are 8% too narrow, and the other hybrids' 5 to 16% too wide. Oxides' gaps may be further off.", "relaxation_energies": "Missed. 20 were too large by 0.17 eV on average (53% of the measured mean), as an offset and not a factor, and the other hybrids' were larger still. In GaN about 0.07 eV of that comes from how the measured ones are defined. Changes within a host were good to 28%, and those over 0.1 eV had the right sign in 96% of pairs. Ten phonon energies were 37% too low, largely as they leave out the ions beyond the cell.", "light": "Missed. All 16 energies were too low, by 0.45 eV on average (17%; DD-r²SCAN's missed by 12% and HISS's by 11%) and by up to 1.3 in ZnO, though changes over 0.2 eV within a host all had the right sign. Ten widths in GaN were within 11% on average, but their order was unreliable.", "cross_sections": "Missed badly. 30 of 44 got a value. The 16 that release under three times their relaxation energy were off by a median factor of 10, and by up to 10⁵. The other 14 were off by a median factor of about 6,000, and by up to 10¹⁰ or more, nearly all too low, as were all 7 at attractive centres.", "barriers": "Missed. The cross-sections' own had a value for only 11, which missed by 0.02 eV on average, or as much as their size. Of the 16 classical barriers on the curves, 8 were under 0.1 eV, and the rest were 0.12 to 2.3 eV. So a high barrier or a small cross-section here doesn't show that the real capture is slow."}, "known_error": "A random sample, of 69 levels of 25 defects, was repeated in HSE06 in a cell about twice as large, at one k-point. In gaps over 2 eV the levels moved by 0.3% of the gap on average, the relaxation energies by 1.5% of their mean and the barriers by 5% of theirs. In narrower gaps those were 1.3%, 7% and 27%, the last mostly in a few cases. Cross-sections typically moved under twofold, but at worst by over 10⁵ (in Ge). By the later, fuller set of those repeats, about one in nine distances between the minima, and one in seven Huang–Rhys factors, moved by 10% or more. Searching 26 crossings in all coordinates changed their barriers by about 20% of their mean, and lowered 5 by over 0.1 eV. In a small cell, VASP's HSE06 repeated 172 sums of the two relaxation energies to 0.3% of their mean in the wider gaps, and to 0.5% in the narrower. In one more it ended in another electronic state, and was 55% higher. A barrier that rests on an extended curve is rough. Searching 47 defects again, with three times the random moves, found a state that was over 0.1 eV lower at 5 of their 154 stable charges (3%), all in oxides.", "definitions": "Q is the mass-weighted distance along the straight line from the higher charge's minimum (x = 0) to the lower's (x = 1). A charge's relaxation energy is its energy at the other's structure above its own minimum. Its phonon energy is from the cell's curvature along Q about that minimum, and its Huang–Rhys factor counts the phonons in its relaxation. A barrier on the curves is the least classical energy at which the two states meet, with the carrier at its band's edge. Tunnelling or a crossing off the line can make a real activation energy far lower, and a repulsive centre's field adds to it. Marcus's is (released − λ)²/4λ, for the mean relaxation energy λ, where the two are within twofold. A capture is inverted if it releases more than the final charge's relaxation energy. Light's energies are vertical ones, between the level and that band's edge. They're given where they lie in the gap and both charges keep the carrier on the defect, and don't show that it glows. A width is at half height, for a Gaussian. It takes one vibration along the line for all those in the cell, and so is narrower than they would give wherever soft and stiff ones both take part. A cross-section is for direct capture by many phonons alone, into one final structure, and is the coefficient over √(3kT/m), with the density-of-states mass. It leaves out capture through excited or hydrogen-like states, other vibrations, Auger capture and light, so a real one can be far larger. The carrier is taken to be in its band, though many oxides trap holes by themselves. A host's atom between the sites, with an empty site beside it, has sometimes just swung aside by about 1 Å, with its bonds whole. A small v is a vacancy.", "notes_with_values_in_HSE06_unless_they_name_another_method": ["Some of these results are doubtful; see the notes after them."], "band_gap_eV": {"HSE06": 5.29, "DD-r²SCAN": 5.59, "HISS": 6.02, "r²SCAN": 4.36}, "level_above_valence_band_eV": {"HSE06": 2.87, "DD-r²SCAN": 3.01, "HISS": 3.16, "r²SCAN": 2.47}, "distance_between_the_minima_u½Å": {"HSE06": 1.44, "DD-r²SCAN": 1.44, "HISS": 1.48, "r²SCAN": 1.37}, "longest_move_of_an_atom_Å": {"HSE06": 0.14, "DD-r²SCAN": 0.14, "HISS": 0.14, "r²SCAN": 0.13}, "states": [{"charge": 1, "net_spin_μB": 0, "structure_in_HSE06": "One Rh lies on a 4-fold site of C, with 12 C at 1.81 to 2.57 Å. Only an atom's twelve nearest neighbours are counted, and others may be as near as the last.", "relaxation_energy_eV": {"HSE06": 0.32, "DD-r²SCAN": 0.34, "HISS": 0.35, "r²SCAN": 0.3}, "phonon_energy_meV": {"HSE06": 37, "DD-r²SCAN": 38, "HISS": 38, "r²SCAN": 37}, "Huang_Rhys_factor": {"HSE06": 8.7, "DD-r²SCAN": 8.9, "HISS": 9.4, "r²SCAN": 8.1}}, {"charge": 0, "net_spin_μB": 1, "structure_in_HSE06": "One Rh lies on a 4-fold site of C, with 12 C at 1.83 to 2.57 Å. Only an atom's twelve nearest neighbours are counted, and others may be as near as the last.", "relaxation_energy_eV": {"HSE06": 0.3, "DD-r²SCAN": 0.32, "HISS": 0.34, "r²SCAN": 0.26}, "phonon_energy_meV": {"HSE06": 35, "DD-r²SCAN": 36, "HISS": 36, "r²SCAN": 35}, "Huang_Rhys_factor": {"HSE06": 8.6, "DD-r²SCAN": 8.8, "HISS": 9.4, "r²SCAN": 7.4}}], "electron_capture": {"reaction": "Rh_C(+1) + e⁻ → Rh_C(0)", "centre": "attractive", "energy_released_eV": {"HSE06": 2.42, "DD-r²SCAN": 2.58, "HISS": 2.86, "r²SCAN": 1.89}, "barrier_rests_on_an_extended_curve_in": "HSE06, DD-r²SCAN and HISS", "barrier_on_the_curves_eV": {"HSE06": "over 2.5", "DD-r²SCAN": "over 2.5", "HISS": "over 2.5", "r²SCAN": "not found, as the level stops moving"}, "Marcus's_barrier_eV": {"HSE06": "over 2.5", "DD-r²SCAN": "over 2.5", "HISS": "over 2.5", "r²SCAN": 2.3}, "emitted_light_eV": {"HSE06": 2.12, "DD-r²SCAN": 2.26, "HISS": 2.51, "r²SCAN": 1.63}, "its_width_at_0_K_eV": {"HSE06": 0.23, "DD-r²SCAN": 0.24, "HISS": 0.25}, "absorbed_light_that_frees_the_carrier_eV": {"HSE06": 2.74, "DD-r²SCAN": 2.92, "HISS": 3.21, "r²SCAN": 2.19}, "doubts_on_the_cross_section": "In HSE06 the capture releases over three times its relaxation energy, where one vibration gives far too little, and other routes usually take over. An attractive centre often captures much faster through its hydrogen-like states.", "direct_multiphonon_cross_section_at_300_K_cm²": {"HSE06": "under 1e-24", "DD-r²SCAN": "under 1e-24", "HISS": "under 1e-24"}, "in_HSE06": {"coupling_eV_per_u½Å": 0.038, "coupling_taken_at": "Rh_C(0)", "Sommerfeld_factor_at_300_K": 17.0}}, "hole_capture": {"reaction": "Rh_C(0) + h⁺ → Rh_C(+1)", "centre": "neutral", "energy_released_eV": {"HSE06": 2.87, "DD-r²SCAN": 3.01, "HISS": 3.16, "r²SCAN": 2.47}, "barrier_on_the_curves_eV": {"HSE06": "over 2.5", "DD-r²SCAN": "over 2.5", "HISS": "over 2.5", "r²SCAN": "over 2.5"}, "Marcus's_barrier_eV": {"HSE06": "over 2.5", "DD-r²SCAN": "over 2.5", "HISS": "over 2.5", "r²SCAN": "over 2.5"}, "emitted_light_eV": {"HSE06": 2.55, "DD-r²SCAN": 2.67, "HISS": 2.81, "r²SCAN": 2.17}, "its_width_at_0_K_eV": {"HSE06": 0.25, "DD-r²SCAN": 0.26, "HISS": 0.26, "r²SCAN": 0.25}, "absorbed_light_that_frees_the_carrier_eV": {"HSE06": 3.18, "DD-r²SCAN": 3.32, "HISS": 3.5, "r²SCAN": 2.73}, "doubts_on_the_cross_section": "In HSE06 the capture releases over three times its relaxation energy, where one vibration gives far too little, and other routes usually take over.", "direct_multiphonon_cross_section_at_300_K_cm²": {"HSE06": "under 1e-24", "DD-r²SCAN": "under 1e-24", "HISS": "under 1e-24", "r²SCAN": "under 1e-24"}, "in_HSE06": {"coupling_eV_per_u½Å": 0.019, "coupling_taken_at": "Rh_C(0)", "Sommerfeld_factor_at_300_K": 1.0}}, "agreement_between_methods": {"the_level_lies": {"in the gap's upper half": "HSE06, DD-r²SCAN, HISS and r²SCAN"}, "the_lower_barrier_on_the_curves_is": {"neither, within 0.05 eV or both too high": "HSE06, DD-r²SCAN and HISS"}, "the_electron's_capture_is": {"inverted": "HSE06, DD-r²SCAN, HISS and r²SCAN"}, "the_hole's_capture_is": {"inverted": "HSE06, DD-r²SCAN, HISS and r²SCAN"}, "range_of_λ_among_the_hybrids_as_percent_of_its_mean": 11}, "atoms_in_HSE06": {"orbital_that_takes_the_carrier": "By Löwdin's projections at x = 0.5 and one k-point, which can make like atoms differ, it has 35% on C3 (mostly p) and 28% on Rh1 (mostly d), and 3% on the half of the atoms that is furthest from the defect.", "bonds_and_near_distances_that_change_most_Å_from_+1_to_0": ["C6–Rh1 2.574 → 2.686", "C10–Rh1 2.574 → 2.686", "C9–Rh1 2.574 → 2.686", "C7–Rh1 2.574 → 2.494", "C8–Rh1 2.574 → 2.494", "C5–Rh1 2.574 → 2.495"], "columns": "atom | place at x = 0, in Å from the defect's middle | move to x = 1, in Å | moments at x = 0 and 1, in μB", "nearest_atoms": ["Rh1 | 0.00 0.00 0.00 | -0.07 0.07 -0.07 | 0.00 0.31", "C1 | 1.05 -1.05 -1.05 | 0.00 0.00 0.05 | 0.00 0.03", "C2 | -1.05 -1.05 1.05 | 0.05 0.00 0.00 | 0.00 0.02", "C3 | -1.05 1.05 -1.05 | -0.08 0.08 -0.08 | 0.00 0.24", "C4 | 1.05 1.05 1.05 | 0.00 -0.05 0.00 | 0.00 0.02", "C5 | -1.82 1.82 -0.01 | -0.01 0.01 -0.01 | 0.00 0.02", "C6 | -0.01 -1.82 1.82 | 0.01 -0.01 0.01 | 0.00 0.02", "C7 | -0.01 1.82 -1.82 | -0.01 0.01 -0.01 | 0.00 0.02", "C8 | -1.82 0.01 -1.82 | -0.01 0.01 -0.01 | 0.00 0.02", "C9 | 1.82 0.01 1.82 | 0.01 -0.01 0.01 | 0.00 0.02", "C10 | 1.82 -1.82 -0.01 | 0.01 -0.01 0.01 | 0.00 0.02"]}, "curves_in_HSE06": {"columns": "x | Q in u½Å | the cell's energy in eV above its own minimum, of Rh_C(+1) | of Rh_C(0). Brackets mark a point that the curve leaves out, as one charge's electrons are changing their state there or before it, and a dash one that wasn't obtained.", "points": ["-2.64 | -3.81 | 2.592 | –", "-1.95 | -2.82 | 1.403 | –", "-1.30 | -1.88 | 0.610 | –", "-0.65 | -0.94 | 0.148 | (0.307)", "0.00 | 0.00 | 0.000 | 0.304", "0.25 | 0.36 | 0.021 | 0.172", "0.50 | 0.72 | 0.082 | 0.077", "0.75 | 1.08 | 0.183 | 0.019", "1.00 | 1.44 | 0.321 | 0.000", "1.68 | 2.42 | 0.880 | 0.144", "2.37 | 3.43 | 1.742 | 0.613", "3.05 | 4.40 | 2.881 | 1.419", "3.72 | 5.38 | 4.361 | 2.618"]}, "host_crystal": {"primitive_cell_Å": ["0.0000 1.7799 -1.7799", "-1.7799 -1.7799 0.0000", "0.0000 1.7799 1.7799"], "supercell_matrix": [[-3, 0, 3], [-3, 0, -3], [-3, -6, -3]], "nearest_image_Å": 10.7, "means_over_directions_in_r²SCAN": {"optical_permittivity": 5.78, "static_permittivity": 5.78}, "masses_of_one_band_and_valley_in_HSE06": {"electron": {"density_of_states": 0.48, "harmonic_mean": 0.37}, "hole": {"density_of_states": 0.61, "harmonic_mean": 0.33}}}, "notes_on_the_results": {"notes_with_values_in_HSE06_unless_they_name_another_method": ["In r²SCAN the level stops moving along the line before it reaches the conduction band. An excited state, which an extended curve may follow, or other motions could still take it there, so this doesn't show that electrons are captured slowly.", "In r²SCAN the curves leave out one or more points at or between the minima, from where the energy or slope breaks from their trend, so barriers beyond that are less sure."]}, "run_times": ["HSE06 relaxation and search for lower electronic states in our DFT code, 3 runs (216 atoms): 20 to 31 s each on one H100.", "HSE06 in our DFT code: both charges' relaxations, the points of both curves, and the searches for lower electronic states (216 atoms): 251 s on one H100.", "HSE06 relaxation of the perfect supercell, and band edges in the primitive cell, in our DFT code (216 atoms): 9 s on one H200.", "HSE06 electron–phonon couplings with the band edges in our DFT code (216 atoms): 107 s on one H100.", "DD-r²SCAN in our DFT code: both charges' relaxations, the points of both curves, and the searches for lower electronic states (216 atoms): 244 s on one H100.", "DD-r²SCAN relaxation of the perfect supercell, and band edges in the primitive cell, in our DFT code (216 atoms): 23 s on one H200.", "HISS in our DFT code: both charges' relaxations, the points of both curves, and the searches for lower electronic states (216 atoms): 288 s on one H100.", "HISS relaxation of the perfect supercell, and band edges in the primitive cell, in our DFT code (216 atoms): 27 s on one H200.", "r²SCAN in our DFT code: both charges' relaxations, the points of both curves, and the searches for lower electronic states (216 atoms): 1,134 s on 32 vCPUs (AMD EPYC 9755).", "r²SCAN relaxation of the perfect supercell, and band edges in the primitive cell, in our DFT code (216 atoms): 22 s on 32 vCPUs (AMD EPYC)."]}